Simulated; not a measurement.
{"formula": "K2NbF7", "space_group": "P2_1/c", "property": "Bader charges", "method": {"name": "r²SCAN, with Bader's analysis of the density", "program": "our DFT code", "known_error": "In our tests on over 100 crystals, our DFT code's and VASP's mean charges of an element differed by 0.01 e in the median, and by about 0.3 e at most, in perchlorates, where our DFT code's match a calculation with all the electrons."}, "notes": ["A Bader charge is not an oxidation state: in a salt it's usually smaller, and in an alloy it also counts how the atoms share the space.", "Our own script averages the atoms' charges, and gives any maximum of the density on a bond between two like atoms of a non-metal or metalloid to those atoms.", "The remaining notes are on the crystal's structure and ground state.", "The gap of a halide in r²SCAN is typically 25 to 35% too narrow, by our tests."], "values": {"mean_charges_e": {"K": 0.92, "Nb": 3.15, "F": -0.71}, "mean_basin_volumes_Å3": {"K": 18.8, "Nb": 8.5, "F": 15.3}}, "structure": {"cell": {"a": 5.774, "b": 12.659, "c": 8.507, "beta": 90.07}, "sites": [["K", "4e", 0.237, 0.2173, 0.4451], ["K", "4e", 0.2378, 0.5599, 0.3204], ["Nb", "4e", 0.2735, 0.6289, 0.7799], ["F", "4e", 0.0433, 0.6075, 0.6111], ["F", "4e", 0.0439, 0.7442, 0.8018], ["F", "4e", 0.1934, 0.6253, 0.0009], ["F", "4e", 0.2077, 0.0216, 0.2914], ["F", "4e", 0.4348, 0.0767, 0.6303], ["F", "4e", 0.4641, 0.7424, 0.2933], ["F", "4e", 0.4662, 0.6099, 0.5914]], "relaxed_in": "r²SCAN", "starting_structure": "a calculated one from the Materials Project"}, "ground_state": {"method": "r²SCAN", "program": "our DFT code", "energy_above_hull_meV_per_atom": 0, "magnetic_order": "none"}, "run_times": {"this_property": ["Our DFT code, r²SCAN single point with Bader charges (40 atoms, 84 k-points): 23 s on 16 vCPUs (AMD EPYC)."]}}